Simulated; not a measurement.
{"formula": "YMg4Au5", "space_group": "P4/mmm", "property": "Bader charges", "method": {"name": "r²SCAN, with Bader's analysis of the density", "program": "our DFT code", "known_error": "In our tests on over 100 crystals, our DFT code's and VASP's mean charges of an element differed by 0.01 e in the median, and by about 0.3 e at most, in perchlorates, where our DFT code's match a calculation with all the electrons."}, "notes": ["A Bader charge is not an oxidation state: in a salt it's usually smaller, and in an alloy it also counts how the atoms share the space.", "Our own script averages the atoms' charges, and gives any maximum of the density on a bond between two like atoms of a non-metal or metalloid to those atoms.", "Electrons between the atoms, as in an electride, count as an atom's unless the density has a maximum there.", "The values leave out spin–orbit coupling."], "values": {"mean_charges_e": {"Y": 1.72, "Mg": 1.61, "Au": -1.63}, "mean_basin_volumes_Å3": {"Y": 14.8, "Mg": 5.8, "Au": 29.6}}, "structure": {"cell": {"a": 3.354, "c": 16.535}, "sites": [["Y", "1a", 0, 0, 0], ["Mg", "2g", 0, 0, 0.2136], ["Mg", "2g", 0, 0, 0.405], ["Au", "1d", 0.5, 0.5, 0.5], ["Au", "2h", 0.5, 0.5, 0.117], ["Au", "2h", 0.5, 0.5, 0.3097]], "relaxed_in": "r²SCAN", "starting_structure": "a calculated one from the Alexandria database"}, "ground_state": {"method": "r²SCAN", "program": "our DFT code", "energy_above_hull_meV_per_atom": 28, "magnetic_order": "none"}, "run_times": {"this_property": ["Our DFT code, r²SCAN single point with Bader charges (10 atoms, 484 k-points): 21 s on 4 vCPUs (AMD EPYC)."]}}